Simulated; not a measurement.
{"formula": "Bi3O4Br", "space_group": "Pnna", "property": "large polarons", "method": {"name": "r²SCAN, by Fröhlich's model and Feynman's solution of it, from the band masses, the Born charges and the vibrations at Γ", "program": "dft", "known_error": "In our tests on six simple semiconductors and halides, the electrons' coupling lay within 20% of the value that follows from measurements in five (listed by Devreese, arXiv:cond-mat/0004497) and was half of it in CuCl (whose measured phonon we took from memory), and holes, edges of d or f bands and compounds of Pb, Bi or Po weren't tested."}, "notes": ["Spin–orbit coupling is left out. Where an edge is made of the levels of Bi or Br, other than s levels, it can change that carrier's mass severalfold, and the other values change with the mass.", "Masses are in electron masses, at the polar phonons' energy from each band edge, and α is the Fröhlich coupling. The model leaves out short-range forces, which can trap a carrier whatever its α.", "Here k is in the reciprocal vectors of the cell that is given.", "The remaining notes are on the crystal's structure and ground state.", "With spin–orbit coupling a gap in r²SCAN is usually too narrow, so it needn't be nearer the real one than the gap without."], "caution": "Some of these results are doubtful; see the notes after them.", "values": {"electron_frohlich_coupling": 1.99, "electron_polaron_binding_meV": 68, "electron_polaron_mass_m_e": 0.53, "hole_frohlich_coupling": 8.31, "hole_polaron_binding_meV": null, "hole_polaron_mass_m_e": null, "mean_longitudinal_polar_phonon_meV": 33}, "structure": {"cell": {"a": 5.755, "b": 19.218, "c": 5.743}, "sites": [["Bi", "4c", 0.25, 0, 0.2012], ["Bi", "8e", 0.1979, 0.1412, 0.7039], ["O", "8e", 0.0222, 0.59, 0.961], ["O", "8e", 0.0769, 0.0629, 0.9306], ["Br", "4d", 0.2203, 0.25, 0.25]], "relaxed_in": "r²SCAN", "starting_structure": "a measured one from the Crystallography Open Database"}, "ground_state": {"method": "r²SCAN", "program": "dft", "energy_above_hull_meV_per_atom": 4, "magnetic_order": "none"}, "notes_on_the_results": {"notes": ["ε∞ is 5.19 and ε₀ is 23.1, and 1/ε∞ − 1/ε₀, as a mean over directions, is 0.149. The longitudinal polar modes that screen most lie between 10 and 76 meV. One mean stands for them only roughly.", "Electrons, at Γ: the conductivity mass is 0.36, and α uses ⟨√m⟩² = 0.36. Summed over the polar modes, α is 1.99, and with a mean phonon of 33 meV the length √(ħ/2mω) is 17.8 Å. The polaron is bound by 67.5 meV, and its mass is 0.53.", "Holes, at the zone-boundary point k = (0, 0, 0.5): the conductivity mass is 4.5, and α uses ⟨√m⟩² = 6.1, over 2 bands. Summed over the polar modes, α is 8.31, and with a mean phonon of 32 meV the length √(ħ/2mω) is 4.4 Å. The polaron is bound by 328 meV, and its mass is 1300. With the band's anisotropy, the coupling is taken to add to the polaron's mass as α = 11.98 would in a round band. The bands' mixing, which is left out, would make the polaron heavier. By direction and band, the masses run from about 2.6 to 130 or more, so one mass stands for them only roughly. The polaron's binding and mass count as no value, since so strongly coupled a carrier may well trap itself and hop, which a large polaron's model doesn't describe. Another valley at Γ, 0.07 eV further from the gap, is left out.", "The lowest vibration at Γ, at 17 cm⁻¹, is too near zero to tell whether the crystal would distort.", "The remaining notes are on the crystal's structure and ground state.", "The ground state's band edges weren't searched for again with spin–orbit coupling, so its gap with that may be too wide.", "Without spin–orbit coupling, a wide gap in r²SCAN of an oxide of Bi is typically within about 10% of the measured edge of absorption."]}, "run_times": {"this_property": ["r²SCAN DFPT Γ-point phonons, permittivity and Born charges with their ground state (32 atoms, 16 k-points, further k-points of its own for the field's response): 2.7 min on 16 vCPUs (AMD EPYC).", "r²SCAN DFPT Γ-point phonons with their ground state (32 atoms, 80 k-points): 4.3 min on 16 vCPUs (AMD EPYC).", "r²SCAN single point with band energies, 2 runs (32 atoms, 16 k-points, bands at 56 k-points): 16 to 44 s each on 16 vCPUs.", "r²SCAN single point with band energies, 2 runs (32 atoms, 16 k-points, bands at 4 k-points): 51 to 53 s each on 4 vCPUs (Intel Xeon).", "Together these used 2.2 vCPU-hours."]}}